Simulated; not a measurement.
{"formula": "VPt9Al2", "space_group": "P4/mmm", "property": "relaxed structure and formation energy", "method": {"name": "r²SCAN", "program": "our DFT code", "known_error": "On magnetic metals in our tests, it missed measured formation enthalpies by 0.08 eV per atom and volumes by 2% on average. Its competing phases and elements may have used any of our builds. Put on one zero, their energies agreed within 0.13 meV per atom in nine of ten, but about one magnetic run in fifty ended in another state."}, "notes": ["A learned potential took the relaxation's first steps, and DFT finished it. No distortion of lower symmetry was looked for, except any that an order of spins or orbitals brings, so the crystal may be unstable against one.", "The values with spin–orbit coupling rest on a further run, with no atom moved and the spins started along c. All the others leave it out. In our tests on six compounds, our DFT code and VASP differed by 0.01 eV per atom on average in the coupling's effect on the formation energy.", "The hull is built from a list of measured and predicted phases of these elements, in the same method. Most of those were relaxed by a learned potential and then loosely by DFT, which in a few left the potential's cell as it was.", "In our tests the cohesive energies of 22 transition metals missed by 0.4 eV per atom on average, and a compound carries its elements' errors in proportion.", "The states at the Fermi level are averaged over about 0.1 eV.", "A label such as Pt1 counts that element's sites, in the structure's order.", "The formation energy is relative to bcc V, fcc Pt and fcc Al.", "Our list of phases has no other structure of this formula, so none was compared.", "A non-collinear magnetic order, of which none was calculated, may be lower.", "r²SCAN can give a metal moments that are too large, or that the real one lacks, and can choose the wrong order."], "caution": "Some of these results are doubtful; see the notes after them.", "values": {"formation_energy_eV_per_atom": -0.673, "energy_above_hull_meV_per_atom": 0, "cohesive_energy_eV_per_atom": 5.92, "band_gap_eV": 0.0, "states_at_fermi_level_per_eV_per_atom": 0.62, "unenhanced_sommerfeld_coefficient_mJ_per_K2_per_mol_of_atoms": 1.47, "density_g_per_cm3": 17.48, "volume_Å3_per_atom": 14.73, "magnetic_order": "ferromagnetic", "kind_of_order_is_decided_in_this_method": false, "net_moment_μB_per_formula_unit": 0.94, "formation_energy_with_spin_orbit_eV_per_atom": -0.651, "band_gap_with_spin_orbit_eV": 0.0, "states_at_fermi_level_with_spin_orbit_per_eV_per_atom": 0.59, "dimensions_of_bonding": 3, "is_polar": false, "nearest_neighbours_Å": {"Pt–Al": 2.73, "Pt–Pt": 2.74, "V–Pt": 2.74}, "neighbours": {"V": "12 Pt (8 at 2.74 and 4 at 2.75 Å) [cuboctahedron]", "Pt1": "8 Pt at 2.74 Å and 4 V at 2.75 Å [cuboctahedron]", "Pt2": "4 Al at 2.73 Å and 8 Pt (4 at 2.75 and 4 at 2.76 Å) [cuboctahedron]", "Pt3": "4 Al at 2.75 Å and 8 Pt at 2.76 Å [cuboctahedron]", "Pt4": "2 V at 2.74 Å, 8 Pt (2 at 2.74, 4 at 2.75 and 2 at 2.76 Å) and 2 Al at 2.79 Å [cuboctahedron]", "Al": "12 Pt (4 at 2.73, 4 at 2.75 and 4 at 2.79 Å) [cuboctahedron]"}, "shortest_distances_of_other_pairs_Å": {"Al–Al": 3.82, "V–V": 3.89, "V–Al": 3.93}, "lowest_mixture_of_other_formulas": [{"formula": "VPt6Al", "space_group": "P4/mmm", "share_of_atoms": 0.667, "formation_energy_eV_per_atom": -0.64, "structure_is_from": "Alexandria"}, {"formula": "Pt3Al", "space_group": "P4/mbm", "share_of_atoms": 0.333, "formation_energy_eV_per_atom": -0.736, "structure_is_from": "the Materials Project"}], "energy_above_that_mixture_meV_per_atom": -1}, "structure": {"cell": {"a": 3.89, "c": 11.676}, "sites": [["V", "1a", 0, 0, 0], ["Pt", "1c", 0.5, 0.5, 0], ["Pt", "2e", 0, 0.5, 0.5], ["Pt", "2h", 0.5, 0.5, 0.3328], ["Pt", "4i", 0, 0.5, 0.1649], ["Al", "2g", 0, 0, 0.3364]], "relaxed_in": "r²SCAN", "before_relaxation": {"source": "a calculated one, made by putting other elements into a structure from the Materials Project or the Crystallography Open Database and relaxing it with the learned potential PET-OMat", "space_group": "P4/mmm", "cell": {"a": 3.919, "c": 11.733}, "sites": [["V", "1a", 0, 0, 0], ["Pt", "1c", 0.5, 0.5, 0], ["Pt", "2e", 0, 0.5, 0.5], ["Pt", "2h", 0.5, 0.5, 0.3318], ["Pt", "4i", 0, 0.5, 0.163], ["Al", "2g", 0, 0, 0.3377]]}}, "notes_on_the_results": {"notes": ["Another state ties with parallel spins, which are shown by convention.", "The relaxed crystal is itself among the listed phases, one built by analogy with a form of VNi₉Al₂.", "The magnetic order is undecided, since the lowest states are too close to rank with confidence."]}, "run_times": {"relaxation_and_ground_state": ["The learned potential PET-OMat, first guess at the structure, which DFT may not use (12 atoms): 8 s on 4 vCPUs (Intel Xeon).", "Our DFT code, r²SCAN single point, 4 runs (spin-polarised): from 12 s (12 atoms, 50 k-points) to 3.0 min (48 atoms, 64 k-points, light settings) on 4 vCPUs, summing to 4.6 min.", "Our DFT code, r²SCAN single point, 2 runs (spin-polarised): 16 s (12 atoms, 486 k-points) and 34 s (24 atoms, 128 k-points, light settings) on 16 vCPUs (Intel Xeon).", "Our DFT code, r²SCAN relaxation, 2 runs (12 atoms, spin-polarised): 52 s (486 k-points, 4 steps) and 58 s (200 k-points, 5 steps) on 4 vCPUs (Intel Xeon).", "Our DFT code, r²SCAN single point (12 atoms, 256 k-points, light settings): 6 s on 4 vCPUs (AMD EPYC).", "Our DFT code, r²SCAN single point, 6 runs (spin-polarised): from 9 s (24 atoms, 128 k-points, light settings) to 2.7 min (48 atoms, 256 k-points) on 16 vCPUs (AMD EPYC), summing to 4.5 min.", "Our DFT code, r²SCAN relaxation, 4 runs (spin-polarised, 4 steps): from 28 s (12 atoms, 1,024 k-points) to 4.2 min (48 atoms, 256 k-points) on 16 vCPUs (AMD EPYC), summing to 7.7 min.", "Our DFT code, r²SCAN single point with band energies (12 atoms, 1,024 k-points, bands at 126 k-points, spin-polarised): 36 s on 16 vCPUs (AMD EPYC).", "Our DFT code, r²SCAN single point with density of states (12 atoms, 128 k-points, 1,024-point k-mesh for the density of states, spin-polarised): 14 s on 16 vCPUs (AMD EPYC).", "Our DFT code, r²SCAN+SOC single point with density of states (12 atoms, 128 k-points, 1,024-point k-mesh for the density of states): 39 s on 16 vCPUs (AMD EPYC).", "Together these used 4.3 vCPU-hours."]}}